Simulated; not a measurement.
{"formula": "Cs3AsS4", "space_group": "Pnma", "property": "point defect", "of": {"defect": "interstitial S"}, "method": {"name": "HSE06 supercell at one k-point, with the atoms held where r²SCAN+rVV10 left them after a search in PBEsol, and corrected for its size", "program": "VASP 6.6.1, with our DFT code for the band gap and the permittivities, and pydefect 0.10.1 for the correction"}, "notes": ["Charges from +2 to −2 were calculated, in a supercell of 64 atoms whose images lie 13.7 Å apart. There, at one mean-value k-point, away from Γ, VASP relaxed 16 defect structures with PBEsol, and then, with r²SCAN+rVV10, the best at each charge that the defect held. A relaxation stops, often at its first step in the second functional, once it is predicted to gain under 4 meV more in the first or 8 meV in the second, and that gain is counted. One that runs out of steps may have up to 50 meV left. The size correction (after Kumagai and Oba) uses a static permittivity of 6.5 to 8.5 by axis.", "Only its likeliest places were calculated, so a lower one may have been missed. Only the nearest neighbours are listed, so longer bonds may be left out.", "The remaining notes are on the crystal's structure and ground state.", "The gap in r²SCAN+rVV10 is typically 20 to 30% too narrow, by our tests."], "caution": "Some of these results are doubtful; see the notes after them.", "structure": {"cell": {"a": 9.691, "b": 11.579, "c": 9.68}, "sites": [["Cs", "4c", 0.1577, 0.25, 0.0938], ["Cs", "8d", 0.0373, 0.5391, 0.2956], ["As", "4c", 0.2255, 0.25, 0.522], ["S", "4c", 0.018, 0.25, 0.4343], ["S", "4c", 0.2129, 0.25, 0.746], ["S", "8d", 0.1682, 0.5948, 0.9551]], "relaxed_in": "r²SCAN+rVV10", "starting_structure": "a calculated one from the Alexandria database"}, "values": {"host_band_gap_eV": 3.47, "stable_charges": [2, 0, -2], "further_charges_may_be_stable": true, "transition_levels": [{"charges": "+2/0", "above_valence_band_eV": 0.54, "below_conduction_band_eV": 2.93}, {"charges": "0/-2", "above_valence_band_eV": 3.23, "below_conduction_band_eV": 0.25}]}, "ground_state": {"method": "r²SCAN+rVV10", "program": "our DFT code", "energy_above_hull_meV_per_atom": 0, "magnetic_order": "none"}, "notes_on_the_results": {"notes": ["VASP then ran HSE06 on five of the defect's structures and on the perfect cell, with the atoms held. Those are the states that were stable in r²SCAN or might become so, and the hybrid hasn't tested any other charge. The valence-band top is the perfect cell's highest level, moved by r²SCAN's step from its k-point to the true top, and the gap of 3.5 eV is HSE06's by our DFT code.", "As the Fermi level rises through the gap, the defect's charge goes from +2 to 0, then −2. (+2/0) lies 0.54 eV above the valence-band top and 2.93 eV below the conduction-band bottom. It takes more than one electron at once, but there the charge +1 lies 0.05 eV higher, so near that a negative U isn't shown. (0/−2) lies 3.23 eV above the valence-band top and 0.25 eV below the conduction-band bottom. It takes more than one electron at once, but there the charge −1 lies 0.03 eV higher, so near that a negative U isn't shown.", "Counting from the valence-band top, the study from r²SCAN+rVV10's energies, in the same gap, has (+2/+1) at 0.38 eV; (+1/0) at 0.62 eV; (0/−1) at 3.08 eV; (−1/−2) at 3.14 eV.", "At a charge of −2, it has 1 S at 2.06 Å, and one S atom has moved 1.2 Å off its site. At a charge of 0, it has 1 S at 2.02 Å. At a charge of +2, it has 2 S at 2.04 to 2.10 Å, and 2 Cs atoms have moved 0.6 to 0.7 Å away from it.", "At a charge of +1, HSE06 leaves a force of 0.7 eV/Å, net of any in the perfect cell, on an atom of a localised state that misses being stable by 0.05 eV, so that state might gain up to some tenths of an eV by relaxing.", "That near the conduction-band bottom, and at so high a charge, (0/−2) may not lie in the gap at all, given the error of the correction for the cell's size. Not every starting structure settled in the search for a distortion that traps a hole at a charge of −2, so a lower state at a charge of −1 may have been missed.", "In the study in r²SCAN, the last hole at a charge of +2 is bound hardly more deeply, if at all, than one that traps itself in the perfect crystal, which gains 0.51 eV with its self-interaction avoided. So it may belong or pass to the host, and that charge may not be stable. In the study in r²SCAN, the last electron at a charge of −2 is bound hardly more deeply, if at all, than one that traps itself in the perfect crystal, which gains 0.60 eV with its self-interaction avoided. So it may belong or pass to the host, and that charge may not be stable. HSE06 often makes so wide a gap too narrow, by a few tenths of an eV or, in the widest, by over 2 eV, so levels may lie further from one edge or both than is given, and one just inside the true gap may be missed."], "on_the_method": {"known_error": "This sort of defect wasn't checked systematically, but donors' levels deeper than 0.1 eV were 0.3 eV from measured ones on average, and anion vacancies' 0.5 eV."}}, "run_times": {"this_property": ["Our DFT code, r²SCAN single point (32 atoms, 8 k-points): 21 s on 4 vCPUs (Intel Xeon).", "Our DFT code, r²SCAN single point (32 atoms, 36 k-points): 8 s on 16 vCPUs (AMD EPYC).", "Our DFT code, r²SCAN single point with band energies, 3 runs (32 atoms): from 9 s (3×3×3 k-mesh, bands at 4 k-points) to 41 s (8 k-points, bands at 46 k-points) on 16 vCPUs, summing to 64 s.", "Our DFT code, HSE06 single point (32 atoms, 4 k-points): 92 s on 32 vCPUs (Intel Xeon).", "Our DFT code, r²SCAN DFPT Γ-point phonons, permittivity and Born charges with their ground state (32 atoms, 3×3×3 k-mesh, further k-points of its own for the field's response): 3.9 min on 16 vCPUs (Intel Xeon).", "pydefect, finite-size charge corrections, 26 runs: 2 to 5 s each on 4 vCPUs, summing to 77 s.", "Its runs, timed or not, include those on the perfect crystal, and the semilocal search for the defect's structures."]}}